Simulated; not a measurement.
{"material": "A free film of polar orthorhombic (Pca2₁) ZrO2 with (101) faces, 8 layers of cations thick, at -3% biaxial strain, bare", "series": ["A free film of polar orthorhombic (Pca2₁) ZrO2 with (101) faces, 8 layers of cations thick, bare. What changes is the strain.", "A free film of a compound in the phase polar orthorhombic (Pca2₁) with (101) faces, 8 layers of cations thick, at -3% biaxial strain, bare. What changes is the compound.", "A free film of ZrO2 with faces that come from the fluorite cube's {110}, 8 layers of cations thick, at -3% biaxial strain, bare. What changes is the phase and its face.", "A free film of polar orthorhombic (Pca2₁) ZrO2 with (101) faces, 8 layers of cations thick, at -3% biaxial strain. What changes is what cancels the polarisation's bound charge."], "method": "Plane-wave PAW DFT in VASP 6.6.1, with static nuclei and a 600 eV cutoff, on a neutral periodic film of Zr16O32 with 14 Å of vacuum and a dipole correction. It was cut from the crystal's r²SCAN+rVV10 structure (indexed on a cell of 5.273, 5.062 and 5.085 Å at 90.0°, 90.0° and 90.0°), with a face of 4.910 × 7.106 Å at 90.0°. Energies are on a 2×1 k-mesh that is shifted off Γ. Levels are on a 2×2 one with Γ, which can miss a band's edge, and so are HSE06's energies, as differences from r²SCAN+rVV10's. One-shot HSE06 is HSE06's energy and levels on r²SCAN+rVV10's orbitals, without self-consistency. There is no vibrational energy, substrate or electrode. The learned potential PET-MAD, with an electrostatic term of ours, relaxed 454 arrangements of a face on 1 cut between the layers of cations, with the inside held, and then 34 whole films. It also relaxed 27 starts made from the forms that like films take at another thickness or strain, in a smaller cell or in a like compound. With steps from PET-MAD, r²SCAN+rVV10 relaxed 12 structures, and this is the lowest. The others ended +0.00, +0.00, +0.00, +0.00, +0.00, +0.87, +0.87, +0.87, +0.87, +1.10 and +1.10 eV from it. One that only DFT keeps may have little or no barrier against leaving its phase. No larger cell was searched, and no other phase unless this film or a like one fell into it. Every atom was free, with no symmetry. The other functionals' values are single points on that structure and on its crystal's. By our own marks, a film keeps its phase if at most a twentieth of its middle layers' bonds break, as few are new, and as vectors they lie within 0.35 Å of the crystal's on average. A bond that moves by over 1.2 Å counts as broken.", "known_errors": ["r²SCAN+rVV10's bare surface energies, as means over Wulff shapes, against 17 measured on oxides, nearly all by calorimetry on powders: 28% off on average (our mark is 25%), and 7 are too large in size; the changes between them are 79% off (mark 50%), and 37 of 49 go the right way. This missed our marks. The measurements disagree too: monoclinic ZrO2 has 3.45 J/m² by its heat of solution (Radha et al., 2009), and 1.93 by that of adsorbing water (Drazin and Castro, 2015).", "r²SCAN+rVV10's shifts of the outer atoms, against 18 from diffraction on TiO2, Al2O3, MgO and ZnO: 64% off on average (our mark is 40%), and 12 are too large in size; 16 of 18 have the right sign. This missed our marks.", "The crystals' ionisation energies in HSE06, one-shot or self-consistent, against 9 from photoemission on oxides and GaN: 7% off on average (our mark is 10%), and 3 are too large in size; the changes between them are 71% off (mark 50%), and 24 of 27 go the right way. This missed our marks.", "A search with twice the effort, from another seed, found a lower form, by over 0.02 J/m², in 0 of 40 bare films that keep their phase. The largest gain was 0.00 J/m², or 0% of their mean surface energy.", "The records give the forms so found, but a film with no such start may have missed as much.", "In PBEsol, Quantum ESPRESSO's energies for each area differ from VASP's by 1.1% on average, in 82 of our bare films.", "On average over the 319 of our bare ZrO2 films that had both, one-shot HSE06 differs from self-consistent HSE06 by 0.2% in the energy for each area, +0.05 eV (+0.6%) in the ionisation energy and +0.12 eV (+2.4%) in the gap."], "doubts": ["Some of these results are doubtful; see the notes after them."], "thickness_at_the_crystal's_density_nm": 1.5, "r²SCAN+rVV10_phase": "Of the 81 bonds that its middle has as cut, it has broken 5, and it has made 5 new. As vectors they lie 0.54 Å from the crystal's. The coordination there is 6.4. So it has left its phase, as it was cut. Of the compound's crystals that we calculated, each turned and strained to fit, the nearest to its middle is non-polar orthorhombic (Pbcn), with the atoms a root-mean-square 0.27 Å off, and the next is tetragonal (P4₂/nmc), at 0.27 Å. That is no close fit.", "energies": {"about": "The film's energy over that of its crystal under the same strain, for the area of its two faces, so it's their mean.", "excess_energy_J_per_m2": {"r²SCAN+rVV10": 1.964, "r²SCAN": 1.667, "PBEsol": 1.642, "LDA": 1.992, "one-shot HSE06": 1.568, "HSE06": 1.564, "spread_as_percent_of_the_main_value": 22}, "the_compound's_usual_phase": "monoclinic (P2₁/c)", "the_film's_energy_over_that_phase's_crystal_meV_per_cation": {"r²SCAN+rVV10": 646.5, "r²SCAN": 591.5, "PBEsol": 560.3, "LDA": 611.3, "one-shot HSE06": 561.2, "HSE06": 560.6}, "its_own_crystal's_part_of_that_meV_per_cation": {"r²SCAN+rVV10": 111.8, "r²SCAN": 137.6, "PBEsol": 113.3, "LDA": 69.0, "one-shot HSE06": 134.3, "HSE06": 134.9}}, "r²SCAN+rVV10_stress": {"about": "The film's stress beyond its crystal's, as the mean of its two faces. It's positive where a face would shrink, and x is along the cell's first axis.", "excess_stress_N_per_m": {"xx": -1.06, "yy": 17.06, "xy": -0.03}, "the_crystal's_own_GPa": {"xx": -12.82, "yy": -12.34, "xy": 0.06}}, "r²SCAN+rVV10_polarisation": {"the_crystal's_bound_charge_by_formal_charges": "0.99 e on each face of the cell (45 μC/cm²), positive on the bottom"}, "levels_eV": {"the_top's_vacuum_over_the_bottom's": {"r²SCAN+rVV10": 0.0, "r²SCAN": 0.0, "PBEsol": 0.0, "LDA": 0.0, "HSE06": 0.0}, "about_the_edges": "Against the vacuum beside each face. The film's own edges are its last filled and first empty levels, wherever in the film they lie.", "the_film's_own_edges": {"r²SCAN+rVV10": {"top": {"ionisation_energy": 6.09, "electron_affinity": 2.71}, "bottom": {"ionisation_energy": 6.09, "electron_affinity": 2.71}, "gap": 3.39}, "one-shot HSE06": {"top": {"ionisation_energy": 6.84, "electron_affinity": 2.24}, "bottom": {"ionisation_energy": 6.84, "electron_affinity": 2.24}, "gap": 4.6}, "HSE06": {"top": {"ionisation_energy": 6.8, "electron_affinity": 2.31}, "bottom": {"ionisation_energy": 6.8, "electron_affinity": 2.31}, "gap": 4.48}}}, "r²SCAN+rVV10_structure": {"about": "Coordinations are Hoppe's effective ones, with their weighted bond lengths. An anion's charge is Bader's, with its hydrogens'. A face's anions are those down to 1.2 Å under its outer layer of cations.", "space_group_within_0.05_A": "P2_1", "its_cut_leaves_two_like_faces": false, "the_crystal": {"coordination": 6.7, "bond_A": 2.126, "bader_charge_e": 2.67, "anions": ["4 O on 3 cations at 2.10 Å, -1.33 e", "4 O on 4 cations at 2.17 Å, -1.34 e"]}, "layers_of_cations_from_the_top": {"coordination": [5.0, 6.3, 6.4, 6.3, 6.3, 6.4, 6.3, 5.0], "bond_A": [2.093, 2.112, 2.135, 2.122, 2.122, 2.135, 2.111, 2.092], "bader_charge_e": [2.61, 2.66, 2.68, 2.68, 2.68, 2.68, 2.66, 2.61]}, "spacings_between_them_A": [1.7, 2.012, 2.015, 1.95, 2.016, 2.011, 1.702], "their_changes_from_the_crystal's_percent": [-9.6, 7.0, 7.2, 3.7, 7.2, 6.9, -9.5], "each_face's_anions_and_any_foreign_ones_inside": {"top": ["1 O on 2 cations at 2.05 Å, -1.24 e", "3 O on 3 cations at 2.15 Å, -1.30 e"], "bottom": ["1 O on 2 cations at 2.05 Å, -1.24 e", "3 O on 3 cations at 2.15 Å, -1.30 e"]}, "cell_A": [[4.91, 0.0, 0.0], [0.0, 7.106, 0.0], [0.0, 0.0, 29.2]], "fractional_positions": {"O": "0.8885 0.9687 0.7609; 0.4775 0.4456 0.7393; 0.9613 0.5082 0.7337; 0.4613 0.9944 0.7210; 0.0260 0.2000 0.6845; 0.9845 0.7862 0.6719; 0.4920 0.7038 0.6672; 0.5144 0.2617 0.6582; 0.9883 0.4698 0.6220; 0.5176 0.9656 0.6011; 0.0146 0.0352 0.6001; 0.5346 0.5249 0.5830; 0.0365 0.7251 0.5529; 0.5145 0.2226 0.5346; 0.0109 0.2986 0.5343; 0.4904 0.7899 0.5152; 0.9904 0.9895 0.4849; 0.5113 0.4810 0.4658; 0.0147 0.5564 0.4655; 0.5367 0.0541 0.4472; 0.0348 0.2542 0.4171; 0.5149 0.7439 0.4000; 0.0178 0.8141 0.3990; 0.4887 0.3093 0.3781; 0.0144 0.5175 0.3420; 0.9923 0.0755 0.3328; 0.4848 0.9930 0.3281; 0.5262 0.5791 0.3157; 0.9617 0.7848 0.2792; 0.4624 0.2706 0.2664; 0.9784 0.3342 0.2608; 0.3885 0.8106 0.2391", "Zr": "0.7299 0.2179 0.7299; 0.7327 0.7496 0.7292; 0.2285 0.4771 0.6826; 0.2835 0.9909 0.6601; 0.7855 0.7312 0.6081; 0.7382 0.2616 0.5968; 0.2367 0.9997 0.5401; 0.2905 0.5184 0.5267; 0.7906 0.2609 0.4733; 0.7368 0.7796 0.4600; 0.2385 0.5176 0.4033; 0.2859 0.0481 0.3920; 0.7837 0.7881 0.3401; 0.7290 0.3022 0.3175; 0.2329 0.0299 0.2708; 0.2306 0.5618 0.2702"}}, "notes_on_the_results": {"doubts": ["This film has left the phase that it was cut from, so its values are those of what it became, and its energy for each area isn't that phase's surface energy. "]}, "run_times": ["a crystal's r²SCAN+rVV10 relaxation in VASP, with steps from PET-MAD, 10 runs (12 to 24 atoms): 274 to 1,537 s each on 16 vCPUs (AMD EPYC, Intel Xeon).", "a crystal's r²SCAN+rVV10 relaxation in VASP, with steps from PET-MAD, 3 runs (12 atoms): 330 to 828 s each on 8 vCPUs (AMD EPYC, Intel Xeon).", "a search of the faces with the learned potential PET-MAD, 2 runs (48 atoms): 303 to 338 s each on 16 vCPUs (AMD EPYC, Intel Xeon).", "a film's r²SCAN+rVV10 relaxation in VASP, with steps from PET-MAD, 15 runs (48 atoms): 408 to 2,165 s each on 16 vCPUs (AMD EPYC, Intel Xeon).", "relaxations with the learned potential PET-MAD, 4 runs (48 atoms): 106 to 184 s each on 8 vCPUs (AMD EPYC, Intel Xeon).", "a film's single points in VASP, in r²SCAN+rVV10, r²SCAN, PBEsol and the LDA, with Bader's charges by critic2 (48 atoms): 510 s on 16 vCPUs (Intel Xeon).", "a film's one-shot HSE06 single point in VASP, after one in r²SCAN+rVV10 (48 atoms): 914 s on 16 vCPUs (AMD EPYC).", "a film's HSE06 single point in VASP, after one in r²SCAN+rVV10 (48 atoms): 4,757 s on 32 vCPUs (Intel Xeon).", "a crystal's single points in VASP, in r²SCAN+rVV10, r²SCAN, PBEsol and the LDA, with Bader's charges by critic2, 2 runs (12 atoms): 148 to 180 s each on 8 vCPUs (AMD EPYC, Intel Xeon).", "a crystal's one-shot HSE06 single point in VASP, after one in r²SCAN+rVV10, 4 runs (12 atoms): 143 to 233 s each on 8 vCPUs (AMD EPYC, Intel Xeon).", "a crystal's HSE06 single point in VASP, after one in r²SCAN+rVV10, 4 runs (12 atoms): 728 to 1,358 s each on 32 vCPUs (AMD EPYC, Intel Xeon).", "a crystal's single points in VASP, in r²SCAN+rVV10, r²SCAN, PBEsol and the LDA, with Bader's charges by critic2, 2 runs (12 atoms): 179 to 240 s each on 16 vCPUs (AMD EPYC)."]}